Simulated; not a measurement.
{"formula": "Ca2AgAu", "space_group": "Pmc2_1", "property": "Bader charges", "method": {"name": "r²SCAN, with Bader's analysis of the density", "program": "our DFT code", "known_error": "In our tests on over 100 crystals, our DFT code's and VASP's mean charges of an element differed by 0.01 e in the median, and by about 0.3 e at most, in perchlorates, where our DFT code's match a calculation with all the electrons."}, "notes": ["A Bader charge is not an oxidation state: in a salt it's usually smaller, and in an alloy it also counts how the atoms share the space.", "Our own script averages the atoms' charges, and gives any maximum of the density on a bond between two like atoms of a non-metal or metalloid to those atoms.", "Electrons between the atoms, as in an electride, count as an atom's unless the density has a maximum there.", "The values leave out spin–orbit coupling."], "caution": "The crystal's structure or ground state is in some doubt; see the notes after the results.", "values": {"mean_charges_e": {"Ca": 1.37, "Ag": -1.17, "Au": -1.57}, "mean_basin_volumes_Å3": {"Ca": 15.4, "Ag": 34.6, "Au": 37.8}}, "structure": {"cell": {"a": 4.611, "b": 5.919, "c": 7.569}, "sites": [["Ca", "2a", 0, 0.1085, 0], ["Ca", "2b", 0.5, 0.3777, 0.361], ["Ag", "2a", 0, 0.3899, 0.6457], ["Au", "2b", 0.5, 0.1177, 0.7202]], "relaxed_in": "r²SCAN", "starting_structure": "a calculated one from the Open Quantum Materials Database"}, "ground_state": {"method": "r²SCAN", "program": "our DFT code", "energy_above_hull_meV_per_atom": 0, "magnetic_order": "none"}, "notes_on_the_results": {"notes": ["The remaining notes are on the crystal's structure and ground state.", "Learned potentials relaxed some other structures of this formula and put them higher, and DFT didn't calculate them, so one may still be lower."]}, "run_times": {"this_property": ["Our DFT code, r²SCAN single point with Bader charges (8 atoms, 450 k-points): 43 s on 4 vCPUs (AMD EPYC)."]}}